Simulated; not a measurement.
{"formula": "La4Sb2AsP", "space_group": "P2/m", "property": "plasma frequency and Fermi velocity", "method": {"name": "r²SCAN+rVV10", "program": "The DFT code and BoltzTraP2 26.3.1", "known_error": "In our tests on 28 metals, its plasma frequencies missed the measured ones by 13% in the median and were mostly too high, most of all in the magnets Fe and FeSn, at 1.7 and 2.6 times the measured."}, "notes": ["The sums over the Fermi surface are at 300 K, without spin–orbit coupling. The plasma frequency is Drude's, unscreened. All electrons are taken to have one mean free path λ, which isn't calculated. Correlations that make electrons heavier are left out."], "caution": "Some of these results are doubtful; see the notes after them.", "structure": {"cell": {"a": 7.717, "b": 4.454, "c": 7.777, "beta": 109.31}, "sites": [["La", "2m", 0.247, 0, 0.7335], ["La", "2n", 0.2585, 0.5, 0.2682], ["Sb", "1a", 0, 0, 0], ["Sb", "1e", 0.5, 0.5, 0], ["As", "1f", 0, 0.5, 0.5], ["P", "1g", 0.5, 0, 0.5]], "relaxed_in": "r²SCAN+rVV10", "starting_structure": "a calculated one from the Alexandria database"}, "values": {"plasma_frequency_eV": 0.94, "rms_fermi_velocity_1e5_m_per_s": 3.87, "resistivity_times_mean_free_path_1e-16_ohm_m2": 226, "lowest_plasma_frequency_eV": 0.88, "highest_plasma_frequency_eV": 1.01, "resistivity_times_mean_free_path_along_best_axis_1e-16_ohm_m2": 205, "resistivity_times_mean_free_path_along_worst_axis_1e-16_ohm_m2": 252}, "ground_state": {"method": "r²SCAN+rVV10", "program": "dft", "energy_above_hull_meV_per_atom": 24, "magnetic_order": "none"}, "notes_on_the_results": {"notes": ["The plasma frequency is 1.01 eV at 15° from a, 0.94 along b and 0.88 at 15° from the normal to the ab plane, with a root mean square of 0.94. On their own k-mesh, these sums have 0.072 states per eV and atom at the Fermi level.", "The resistivity times λ is 205 × 10⁻¹⁶ Ω m² at 15° from a, 227 along b and 252 at 15° from the normal to the ab plane, with a harmonic mean of 226.", "A check of the slopes at some points suggests that the interpolation makes the plasma frequency about 6% too low.", "In this method it has few carriers, whose number rests on a slight overlap of the bands, so these figures are only rough."]}, "run_times": {"this_property": ["r²SCAN+rVV10 single point with band energies, 17 runs (8 atoms, 200 k-points): from 13 s (bands at 91 k-points) to 62 s (bands at 2,331 k-points) on 16 vCPUs (AMD EPYC), summing to 10 min.", "BoltzTraP2, band interpolation and Boltzmann transport, 4 runs (8 atoms, 6 bands): from 3 s (91 irreducible k-points) to 13 s (1,743 irreducible k-points) on 4 vCPUs (AMD EPYC), summing to 23 s.", "BoltzTraP2, band interpolation and Boltzmann transport, 2 runs (8 atoms, 6 bands): 49 s (4,666 irreducible k-points) and 14 min (13,982 irreducible k-points) on 32 vCPUs.", "Together these used 10 vCPU-hours."]}}